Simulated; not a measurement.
{"material": "β-Al₁.₂₅In₀.₅Ga₀.₂₅O₃/β-Al₀.₅Ga₁.₅O₃ on β-Al₁.₂₅In₀.₅Ga₀.₂₅O₃(−201)", "family": "junctions of β-Ga₂O₃'s alloys", "design": {"substrate": "beta-Al1.25In0.5Ga0.25O3", "face": "-201", "first": "beta-Al1.25In0.5Ga0.25O3", "second": "beta-Al0.5Ga1.5O3"}, "junction": "β-Al₁.₂₅In₀.₅Ga₀.₂₅O₃/β-Al₀.₅Ga₁.₅O₃ on β-Al₁.₂₅In₀.₅Ga₀.₂₅O₃(−201)", "structure": "β-gallia", "substrate": "β-Al₁.₂₅In₀.₅Ga₀.₂₅O₃", "face": "(−201)", "method": {"program": "dft", "version": "0.2.0 for most permittivities and relaxations of superlattices", "settings": "PAW at 520 eV. Each layer is relaxed in r²SCAN as a strained bulk crystal. Its band edges are those of a dielectric-dependent hybrid, which is PBE0 with its share of exact exchange set once to the inverse of the layer's electronic permittivity in r²SCAN. r²SCAN adds the shifts from a finer k-mesh and from spin–orbit coupling. The potentials at the atoms of an r²SCAN superlattice line up the two layers, whose middles are held while the interfaces relax, and the barriers are the mean of its two interfaces'."}, "check_against_measurements": {"summary": "The barrier for electrons was compared with 10 measured junctions of β-(Al,Ga)₂O₃ on β-Ga₂O₃ (Bhuiyan et al., 2020, 2021 and 2023; Wakabayashi et al., 2018), each a valence offset from photoemission plus measured gaps, with up to 52% Al, which was rounded to eighths. Its mean error was 0.07 eV in a value and 0.12 eV in a change between two junctions, but nine of the ten come from one laboratory and are uncertain by 0.15 to 0.2 eV, and four are on (100), which isn't offered here since its calculated value depends by up to 0.2 eV on where the alloy's cell is cut. The barrier for holes, on which the type of alignment rests, failed its check, and the face's effect, alloys with In or more Al, other substrates and the gaps are unchecked.", "properties": {"barrier for electrons": {"bar": "met", "least_change_taken_as_resolved": "0.2 eV"}}, "failed": {"barrier for holes": "an error in a change of 0.133 eV, against a bar of 0.06 and 0.125 for predicting no change"}}, "warnings": "An alloy is one small ordered cell, the interfaces are undoped, and the atoms don't vibrate. Whether a layer could be grown, or would relax its strain, separate or take another structure, is untested.", "definitions": "The barrier for electrons is the second layer's conduction edge less the first's, and that for holes is the first's valence edge less the second's. Of the four methods, the last is the result, and the only one that the check against measurements speaks of. The substrate only sets the lattice in the plane. Strain is positive under tension, against a lattice that in an alloy is interpolated linearly between calculated ones.", "barriers_from_the_first_layer_into_the_second_eV": {"r²SCAN": {"electrons": -0.352, "holes": 0.215}, "HSE06": {"electrons": -0.279, "holes": 0.194}, "dielectric-dependent hybrid": {"electrons": -0.347, "holes": 0.04}, "that hybrid with spin–orbit coupling": {"electrons": -0.347, "holes": 0.039}}, "calculated_alignment": "between straddling and staggered, as one barrier is under 0.1 eV", "layers": [{"material": "β-Al₁.₂₅In₀.₅Ga₀.₂₅O₃", "is_an_ordered_model_of_an_alloy": true, "strains_along_the_cell_vectors_in_the_plane_percent": [0.0, 0.0], "principal_strains_in_the_plane_percent": [-0.0, 0.0], "strain_along_the_growth_percent": 0.26, "mean_bonds_A": {"In–O": 2.137, "Al–O": 1.973, "Al–O in tetrahedra": 1.783, "Ga–O in tetrahedra": 1.824}, "electronic_permittivity_r2scan": 3.32, "share_of_exact_exchange": 0.301, "orbitals_of_the_edges_r2scan": {"valence": {"O 2p": 0.969, "Al 3p": 0.019}, "conduction": {"O 2s": 0.272, "O 2p": 0.116, "In 5s": 0.269, "In 5p": 0.021, "Al 3s": 0.171, "Al 3p": 0.009, "Ga 4s": 0.141}}, "gap_eV": {"r²SCAN": 3.268, "HSE06": 4.34, "dielectric-dependent hybrid": 5.588, "that hybrid with spin–orbit coupling": 5.589}, "structure_before_relaxing_A": {"symbols": ["O", "O", "O", "O", "O", "O", "O", "O", "O", "O", "O", "O", "In", "Al", "In", "Al", "Al", "Al", "Al", "Ga"], "cell": [[14.910985, 0.0, 0.0], [0.0, 3.052, 0.0], [3.428027, 0.0, 4.673569]], "positions": [[3.323482, 0.0, 1.014165], [10.778975, 1.526, 1.014165], [13.204838, 0.0, 1.028185], [5.749346, 1.526, 1.028185], [8.304276, 0.0, 1.238496], [15.759768, 1.526, 1.238496], [10.034736, 0.0, 3.435073], [2.579244, 1.526, 3.435073], [5.134173, 0.0, 3.645384], [12.589666, 1.526, 3.645384], [15.015529, 0.0, 3.659405], [7.560037, 1.526, 3.659405], [5.090303, 0.0, 0.028041], [12.545796, 1.526, 0.028041], [13.248709, 0.0, 4.645528], [5.793216, 1.526, 4.645528], [14.888787, 0.0, 1.799324], [7.433294, 1.526, 1.799324], [3.450225, 0.0, 2.874245], [10.905718, 1.526, 2.874245]]}, "structure_after_relaxing_A": {"symbols": ["O", "O", "O", "O", "O", "O", "O", "O", "O", "O", "O", "O", "In", "Al", "In", "Al", "Al", "Al", "Al", "Ga"], "cell": [[14.910985, 0.0, 0.0], [0.0, 3.052, 0.0], [3.456856, 0.0, 4.685647]], "positions": [[3.126755, 0.0, 1.108468], [11.070733, 1.526, 1.001926], [13.401462, -0.0, 0.90002], [5.794577, 1.526, 1.159229], [8.168546, 0.0, 1.376887], [15.710228, 1.526, 1.257693], [10.119675, -0.0, 3.342944], [2.660441, 1.526, 3.415926], [4.964763, 0.0, 3.773233], [12.658257, 1.526, 3.522263], [15.244, -0.0, 3.572921], [7.301443, 1.526, 3.64261], [4.990785, -0.0, 0.010569], [12.734263, 1.526, -0.047957], [13.363039, 0.0, 4.719857], [5.632019, 1.526, 4.708477], [14.962989, -0.0, 1.774624], [7.370699, 1.526, 1.864458], [3.399524, 0.0, 2.909567], [11.004213, 1.526, 2.842759]]}}, {"material": "β-Al₀.₅Ga₁.₅O₃", "is_an_ordered_model_of_an_alloy": true, "strains_along_the_cell_vectors_in_the_plane_percent": [2.14, 1.5], "principal_strains_in_the_plane_percent": [1.5, 2.14], "strain_along_the_growth_percent": -1.37, "mean_bonds_A": {"Al–O": 1.959, "Ga–O": 2.008, "Ga–O in tetrahedra": 1.853}, "electronic_permittivity_r2scan": 3.59, "share_of_exact_exchange": 0.279, "orbitals_of_the_edges_r2scan": {"valence": {"O 2p": 0.984, "Ga 3d": 0.01}, "conduction": {"O 2s": 0.303, "O 2p": 0.045, "Al 3s": 0.079, "Ga 4s": 0.564, "Ga 4p": 0.008}}, "gap_eV": {"r²SCAN": 3.131, "HSE06": 4.255, "dielectric-dependent hybrid": 5.28, "that hybrid with spin–orbit coupling": 5.281}, "structure_before_relaxing_A": {"symbols": ["O", "O", "O", "O", "O", "O", "O", "O", "O", "O", "O", "O", "Al", "Ga", "Al", "Ga", "Ga", "Ga", "Ga", "Ga"], "cell": [[14.910985, 0.0, 0.0], [0.0, 3.052, 0.0], [3.361774, 0.0, 4.601903]], "positions": [[3.309105, 0.0, 0.998613], [10.764598, 1.526, 0.998613], [13.190263, 0.0, 1.012419], [5.73477, 1.526, 1.012419], [8.286719, 0.0, 1.219504], [15.742211, 1.526, 1.219504], [9.98604, 0.0, 3.382398], [2.530548, 1.526, 3.382398], [5.082496, 0.0, 3.589484], [12.537988, 1.526, 3.589484], [14.963653, 0.0, 3.60329], [7.508161, 1.526, 3.60329], [5.089906, 0.0, 0.027611], [12.545398, 1.526, 0.027611], [13.182853, 0.0, 4.574291], [5.727361, 1.526, 4.574291], [14.863279, 0.0, 1.771733], [7.407787, 1.526, 1.771733], [3.409479, 0.0, 2.83017], [10.864972, 1.526, 2.83017]]}, "structure_after_relaxing_A": {"symbols": ["O", "O", "O", "O", "O", "O", "O", "O", "O", "O", "O", "O", "Al", "Ga", "Al", "Ga", "Ga", "Ga", "Ga", "Ga"], "cell": [[14.910985, 0.0, 0.0], [0.0, 3.052, 0.0], [3.461127, 0.0, 4.588096]], "positions": [[3.424485, -0.0, 0.98075], [10.742693, 1.526, 0.996441], [13.206943, -0.0, 1.001765], [5.787531, 1.526, 0.94397], [8.350202, -0.0, 1.171788], [15.782501, 1.526, 1.20442], [10.02191, -0.0, 3.416308], [2.589611, 1.526, 3.383676], [5.165169, -0.0, 3.586331], [12.584581, 1.526, 3.644126], [14.947627, -0.0, 3.607346], [7.629419, 1.526, 3.591655], [5.112468, -0.0, 0.010004], [12.502252, 1.526, 0.020922], [13.259644, -0.0, 4.578092], [5.86986, 1.526, 4.567174], [14.89195, -0.0, 1.739945], [7.462689, 1.526, 1.720627], [3.480162, -0.0, 2.848152], [10.909423, 1.526, 2.867469]]}}], "superlattice": {"thicknesses_A": {"β-Al₀.₅Ga₁.₅O₃": 13.8, "β-Al₁.₂₅In₀.₅Ga₀.₂₅O₃": 14.1}, "atoms_held": [1, 4, 7, 10, 13, 16, 19, 22, 25, 28, 31, 34, 37, 40, 43, 46, 49, 52, 55, 58, 61, 64, 67, 70, 73, 76, 79, 82, 85, 88, 91, 94, 97, 100, 103, 106, 109, 112, 115, 118], "structure_before_relaxing_A": {"symbols": ["O", "O", "O", "O", "O", "O", "O", "O", "O", "O", "O", "O", "O", "O", "O", "O", "O", "O", "O", "O", "O", "O", "O", "O", "O", "O", "O", "O", "O", "O", "O", "O", "O", "O", "O", "O", "Al", "Al", "Al", "Ga", "Ga", "Ga", "Al", "Al", "Al", "Ga", "Ga", "Ga", "Ga", "Ga", "Ga", "Ga", "Ga", "Ga", "Ga", "Ga", "Ga", "Ga", "Ga", "Ga", "O", "O", "O", "O", "O", "O", "O", "O", "O", "O", "O", "O", "O", "O", "O", "O", "O", "O", "O", "O", "O", "O", "O", "O", "O", "O", "O", "O", "O", "O", "O", "O", "O", "O", "O", "O", "In", "In", "In", "Al", "Al", "Al", "In", "In", "In", "Al", "Al", "Al", "Al", "Al", "Al", "Al", "Al", "Al", "Al", "Al", "Al", "Ga", "Ga", "Ga"], "cell": [[14.910985, 0.0, 0.0], [0.0, 3.052, 0.0], [5.842964, 0.0, 27.821229]], "positions": [[3.424485, 0.0, 0.98075], [6.885612, 0.0, 5.568846], [10.346739, 0.0, 10.156942], [10.742693, 1.526, 0.996441], [14.20382, 1.526, 5.584537], [2.753962, 1.526, 10.172633], [13.206943, 0.0, 1.001765], [1.757085, 0.0, 5.589861], [5.218212, 0.0, 10.177957], [5.787531, 1.526, 0.94397], [9.248658, 1.526, 5.532066], [12.709785, 1.526, 10.120162], [8.350202, 0.0, 1.171788], [11.811329, 0.0, 5.759884], [15.272456, 0.0, 10.34798], [0.871516, 1.526, 1.20442], [4.332643, 1.526, 5.792516], [7.79377, 1.526, 10.380612], [10.02191, 0.0, 3.416308], [13.483037, 0.0, 8.004404], [16.944164, 0.0, 12.5925], [2.589611, 1.526, 3.383676], [6.050738, 1.526, 7.971772], [9.511865, 1.526, 12.559868], [5.165169, 0.0, 3.586331], [8.626296, 0.0, 8.174427], [12.087423, 0.0, 12.762523], [12.584581, 1.526, 3.644126], [16.045708, 1.526, 8.232222], [4.59585, 1.526, 12.820318], [14.947627, 0.0, 3.607346], [3.497769, 0.0, 8.195442], [6.958896, 0.0, 12.783538], [7.629419, 1.526, 3.591655], [11.090546, 1.526, 8.179751], [14.551673, 1.526, 12.767847], [5.112468, 0.0, 0.010004], [8.573595, 0.0, 4.5981], [12.034722, 0.0, 9.186196], [12.502252, 1.526, 0.020922], [1.052394, 1.526, 4.609018], [4.513521, 1.526, 9.197114], [13.259644, 0.0, 4.578092], [16.720771, 0.0, 9.166188], [5.270913, 0.0, 13.754284], [5.86986, 1.526, 4.567174], [9.330987, 1.526, 9.15527], [12.792114, 1.526, 13.743366], [14.89195, 0.0, 1.739945], [3.442092, 0.0, 6.328041], [6.903219, 0.0, 10.916137], [7.462689, 1.526, 1.720627], [10.923816, 1.526, 6.308723], [14.384943, 1.526, 10.896819], [3.480162, 0.0, 2.848152], [6.941289, 0.0, 7.436248], [10.402416, 0.0, 12.024344], [10.909423, 1.526, 2.867469], [14.37055, 1.526, 7.455565], [2.920692, 1.526, 12.043661], [13.510136, 0.0, 14.872756], [16.966992, 0.0, 19.558403], [5.512863, 0.0, 24.24405], [6.543129, 1.526, 14.766214], [9.999985, 1.526, 19.451861], [13.456841, 1.526, 24.137508], [8.873858, 0.0, 14.664308], [12.330714, 0.0, 19.349955], [15.78757, 0.0, 24.035602], [16.177958, 1.526, 14.923517], [4.723829, 1.526, 19.609164], [8.180685, 1.526, 24.294811], [3.640942, 0.0, 15.141175], [7.097798, 0.0, 19.826822], [10.554654, 0.0, 24.512469], [11.182624, 1.526, 15.021981], [14.63948, 1.526, 19.707628], [18.096336, 1.526, 24.393275], [5.592071, 0.0, 17.107232], [9.048927, 0.0, 21.792879], [12.505783, 0.0, 26.478526], [13.043822, 1.526, 17.180214], [16.500678, 1.526, 21.865861], [19.957534, 1.526, 26.551508], [15.348144, 0.0, 17.537521], [18.805, 0.0, 22.223168], [7.350871, 0.0, 26.908815], [8.130653, 1.526, 17.286551], [11.587509, 1.526, 21.972198], [15.044365, 1.526, 26.657845], [10.716396, 0.0, 17.337209], [14.173252, 0.0, 22.022856], [17.630108, 0.0, 26.708503], [17.684824, 1.526, 17.406898], [6.230695, 1.526, 22.092545], [9.687551, 1.526, 26.778192], [15.374166, 0.0, 13.774857], [3.920037, 0.0, 18.460504], [7.376893, 0.0, 23.146151], [8.206659, 1.526, 13.716331], [11.663515, 1.526, 18.401978], [15.120371, 1.526, 23.087625], [8.835435, 0.0, 18.484145], [12.292291, 0.0, 23.169792], [9.906183, 0.0, 0.03421], [16.0154, 1.526, 18.472765], [19.472256, 1.526, 23.158412], [2.175163, 1.526, 0.02283], [10.435385, 0.0, 15.538912], [13.892241, 0.0, 20.224559], [17.349097, 0.0, 24.910206], [17.75408, 1.526, 15.628746], [6.299951, 1.526, 20.314393], [9.756807, 1.526, 25.00004], [13.782905, 0.0, 16.673855], [17.239761, 0.0, 21.359502], [5.785632, 0.0, 26.045149], [6.476609, 1.526, 16.607047], [9.933465, 1.526, 21.292694], [13.390321, 1.526, 25.978341]]}, "structure_after_relaxing_A": {"symbols": ["O", "O", "O", "O", "O", "O", "O", "O", "O", "O", "O", "O", "O", "O", "O", "O", "O", "O", "O", "O", "O", "O", "O", "O", "O", "O", "O", "O", "O", "O", "O", "O", "O", "O", "O", "O", "Al", "Al", "Al", "Ga", "Ga", "Ga", "Al", "Al", "Al", "Ga", "Ga", "Ga", "Ga", "Ga", "Ga", "Ga", "Ga", "Ga", "Ga", "Ga", "Ga", "Ga", "Ga", "Ga", "O", "O", "O", "O", "O", "O", "O", "O", "O", "O", "O", "O", "O", "O", "O", "O", "O", "O", "O", "O", "O", "O", "O", "O", "O", "O", "O", "O", "O", "O", "O", "O", "O", "O", "O", "O", "In", "In", "In", "Al", "Al", "Al", "In", "In", "In", "Al", "Al", "Al", "Al", "Al", "Al", "Al", "Al", "Al", "Al", "Al", "Al", "Ga", "Ga", "Ga"], "cell": [[14.910985, 0.0, 0.0], [0.0, 3.052, 0.0], [5.842964, 0.0, 27.821229]], "positions": [[3.298902, 0.0, 0.915596], [6.885612, 0.0, 5.568846], [10.333647, 0.0, 10.169057], [10.951812, 1.526, 1.048106], [14.20382, 1.526, 5.584537], [2.774525, 1.526, 10.131324], [13.322452, 0.0, 0.912935], [1.757085, 0.0, 5.589861], [5.216373, 0.0, 10.211109], [5.623254, 1.526, 0.900572], [9.248658, 1.526, 5.532066], [12.688985, 1.526, 10.105682], [8.091756, 0.0, 1.232061], [11.811329, 0.0, 5.759884], [15.274133, 0.0, 10.373408], [0.945451, 1.526, 1.18937], [4.332643, 1.526, 5.792516], [7.775191, 1.526, 10.365019], [10.012294, 0.0, 3.385643], [13.483037, 0.0, 8.004404], [17.161424, 0.0, 12.502112], [2.606337, 1.526, 3.388171], [6.050738, 1.526, 7.971772], [9.430655, 1.526, 12.564102], [5.163525, 0.0, 3.546817], [8.626296, 0.0, 8.174427], [11.974608, 0.0, 12.852846], [12.610818, 1.526, 3.665978], [16.045708, 1.526, 8.232222], [4.703488, 1.526, 12.873545], [14.962737, 0.0, 3.595521], [3.497769, 0.0, 8.195442], [7.055178, 0.0, 12.828349], [7.603727, 1.526, 3.62301], [11.090546, 1.526, 8.179751], [14.356579, 1.526, 12.742843], [4.961762, 0.0, -0.032638], [8.573595, 0.0, 4.5981], [12.018277, 0.0, 9.185781], [12.657522, 1.526, -0.094628], [1.052394, 1.526, 4.609018], [4.52678, 1.526, 9.186662], [13.28231, 0.0, 4.587673], [16.720771, 0.0, 9.166188], [5.365502, 0.0, 13.795409], [5.853484, 1.526, 4.578247], [9.330987, 1.526, 9.15527], [12.639216, 1.526, 13.861705], [14.965558, 0.0, 1.715447], [3.442092, 0.0, 6.328041], [6.917716, 0.0, 10.964079], [7.238715, 1.526, 1.786366], [10.923816, 1.526, 6.308723], [14.351261, 1.526, 10.878932], [3.462418, 0.0, 2.786373], [6.941289, 0.0, 7.436248], [10.330612, 0.0, 12.050115], [10.948273, 1.526, 2.909771], [14.37055, 1.526, 7.455565], [3.101397, 1.526, 11.972057], [13.608504, 0.0, 14.928844], [16.966992, 0.0, 19.558403], [5.515394, 0.0, 24.22928], [6.331294, 1.526, 14.739357], [9.999985, 1.526, 19.451861], [13.405431, 1.526, 24.20064], [8.754941, 0.0, 14.743874], [12.330714, 0.0, 19.349955], [15.771868, 0.0, 24.015434], [16.344624, 1.526, 14.925686], [4.723829, 1.526, 19.609164], [8.184473, 1.526, 24.317577], [3.885591, 0.0, 15.069404], [7.097798, 0.0, 19.826822], [10.541241, 0.0, 24.462944], [11.100036, 1.526, 15.046276], [14.63948, 1.526, 19.707628], [18.094392, 1.526, 24.391487], [5.633984, 0.0, 17.182703], [9.048927, 0.0, 21.792879], [12.277304, 0.0, 26.572717], [13.047227, 1.526, 17.188673], [16.500678, 1.526, 21.865861], [20.021866, 1.526, 26.532286], [15.36957, 0.0, 17.556708], [18.805, 0.0, 22.223168], [7.442805, 0.0, 26.826504], [8.128718, 1.526, 17.251814], [11.587509, 1.526, 21.972198], [14.90246, 1.526, 26.64989], [10.711227, 0.0, 17.352442], [14.173252, 0.0, 22.022856], [17.539288, 0.0, 26.665129], [17.744133, 1.526, 17.355019], [6.230695, 1.526, 22.092545], [9.856691, 1.526, 26.783951], [15.493836, 0.0, 13.804486], [3.920037, 0.0, 18.460504], [7.392677, 0.0, 23.144191], [8.049558, 1.526, 13.825039], [11.663515, 1.526, 18.401978], [15.100934, 1.526, 23.091465], [8.813173, 0.0, 18.478473], [12.292291, 0.0, 23.169792], [9.825008, 0.0, 0.00874], [16.037715, 1.526, 18.470941], [19.472256, 1.526, 23.158412], [2.310811, 1.526, -0.09078], [10.353685, 0.0, 15.576806], [13.892241, 0.0, 20.224559], [17.32703, 0.0, 24.86402], [17.956228, 1.526, 15.561174], [6.299951, 1.526, 20.314393], [9.786497, 1.526, 24.995962], [13.805716, 0.0, 16.725073], [17.239761, 0.0, 21.359502], [5.846071, 0.0, 26.009558], [6.447328, 1.526, 16.584416], [9.933465, 1.526, 21.292694], [13.202167, 1.526, 26.063628]]}}, "run_times": ["r²SCAN relaxation of a strained layer in the DFT code, 2 runs (20 atoms): 53 to 60 s each on 16 vCPUs (AMD EPYC, Intel Xeon).", "r²SCAN bands and permittivity of a strained layer in the DFT code, 2 runs (20 atoms): 40 to 42 s each on 16 vCPUs (AMD EPYC).", "r²SCAN, HSE06, dielectric-dependent hybrid and spin–orbit levels of a strained layer in the DFT code, 2 runs (20 atoms): 33 to 50 s each on 16 vCPUs (AMD EPYC).", "r²SCAN relaxation of the superlattice (120 atoms): 70 s on 16 vCPUs (AMD EPYC)."]}